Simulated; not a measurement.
{"formula": "CeAm2O6", "space_group": "P-3m1", "property": "relaxed structure and formation energy", "method": {"name": "r²SCAN", "program": "dft", "known_error": "On compounds of Pa to Cm in our tests, with or without rVV10, it missed over 50 measured formation enthalpies by 0.07 to 0.08 eV per atom and 147 volumes by 2.2% on average."}, "notes": ["DFT took every step of the relaxation. No distortion of lower symmetry was looked for, except any that an order of spins or orbitals brings, so the crystal may be unstable against one.", "The values with spin–orbit coupling rest on a further run, with no atom moved and the spins started along c. All the others leave it out. With Pa to Cm we haven't tested the coupling's effect on the formation energy against measurement, and it can differ much between functionals and between programs.", "The hull is built from a list of measured and predicted phases of these elements, in the same method. Most of those were relaxed by a learned potential and then loosely by DFT, which in a few left the potential's cell as it was.", "In our tests the cohesive energies of Th to Cm missed by up to 1 eV per atom.", "The density takes Am's mass number as 243.", "The states at the Fermi level are averaged over about 0.1 eV.", "A label such as O1 counts that element's sites, in the structure's order.", "The formation energy is relative to fcc Ce, distorted double hcp Am (antiferromagnetic in r²SCAN, unlike the real metal) and O₂ molecules.", "Nearly all the compounds of Am from which the hull is built are copies of like elements' compounds, so a missing competing phase is likelier than usual.", "r²SCAN leaves the 4f electron of trivalent Ce at the Fermi level, which can make an insulator a metal. A partly filled 4f shell has several states in r²SCAN, and a calculation can end in one that is up to 0.1 eV per atom above the lowest.", "A partly filled 5f shell has several states in r²SCAN, and a calculation can end in one that is up to 0.1 eV per atom above the lowest, with another gap and another ranking of the magnetic orders. In our tests against measurement, r²SCAN bound trivalent americium too weakly, by about 0.8 eV for each Am atom, and tetravalent by 0.4. So it can make americium divalent where it really isn't.", "The moments on americium are the spins alone, without the orbital moment. In trivalent americium, the usual kind, the orbital moment cancels the spin, so americium may really have no moment.", "Americium has no stable isotope, so this crystal is radioactive.", "r²SCAN can give a metal moments that are too large, or that the real one lacks, and can choose the wrong order."], "caution": "Some of these results are doubtful; see the notes after them.", "values": {"formation_energy_eV_per_atom": -3.289, "energy_above_hull_meV_per_atom": 11, "cohesive_energy_eV_per_atom": 6.13, "band_gap_eV": 0.0, "states_at_fermi_level_per_eV_per_atom": 0.58, "unenhanced_sommerfeld_coefficient_mJ_per_K2_per_mol_of_atoms": 1.36, "density_g_per_cm3": 10.15, "volume_Å3_per_atom": 13.13, "magnetic_order": "ferromagnetic", "kind_of_order_is_decided_in_this_method": false, "net_moment_μB_per_formula_unit": 10.0, "formation_energy_with_spin_orbit_eV_per_atom": -3.373, "band_gap_with_spin_orbit_eV": 0.0, "states_at_fermi_level_with_spin_orbit_per_eV_per_atom": 0.7, "dimensions_of_bonding": 3, "is_polar": false, "nearest_neighbours_Å": {"Am–O": 2.32, "Ce–O": 2.34}, "neighbours": {"Ce": "8 O (6 at 2.34 and 2 at 2.39 Å) [CeO₈ cube]", "Am": "8 O (3 at 2.32, 4 at 2.33 and 1 at 2.35 Å) [AmO₈ cube]", "O1": "3 Am at 2.32 Å and 1 Ce at 2.39 Å", "O2": "3 Ce at 2.34 Å and 1 Am at 2.35 Å", "O3": "4 Am at 2.33 Å"}, "shortest_distances_of_other_pairs_Å": {"Ce–Ce": 3.81, "Am–Am": 3.81, "Ce–Am": 3.84}, "lowest_mixture_of_other_formulas": [{"formula": "AmO2", "space_group": "Fm-3m", "share_of_atoms": 0.667, "formation_energy_eV_per_atom": -3.092}, {"formula": "CeO2", "space_group": "Fm-3m", "share_of_atoms": 0.333, "formation_energy_eV_per_atom": -3.718, "structure_is_from": "the Materials Project"}], "energy_above_that_mixture_meV_per_atom": 11}, "structure": {"cell": {"a": 3.806, "c": 9.42}, "sites": [["Ce", "1a", 0, 0, 0], ["Am", "2d", "1/3", "2/3", 0.3346], ["O", "2c", 0, 0, 0.2539], ["O", "2d", "1/3", "2/3", 0.0852], ["O", "2d", "1/3", "2/3", 0.5821]], "relaxed_in": "r²SCAN", "before_relaxation": {"source": "a guess, made by putting other elements into another crystal's structure, with its cell estimated from like compounds, by learned potentials and a fit to DFT's volumes", "left_out_as_compressed": true, "compared_with": "the relaxed cell, which is over 3% larger"}}, "notes_on_the_results": {"notes": ["Through its 8 O, Ce shares edges with 6 Ce and 6 Am. Through its 8 O, Am shares edges with 3 Ce and 9 Am.", "Another structure of this formula, one built by analogy in space group Immm, lies 7 meV per atom above the crystal.", "The relaxed crystal is itself among the listed phases, one built by analogy with a form of CeTh₂O₆.", "The magnetic order is undecided, since the lowest states are too close to rank with confidence.", "r²SCAN puts the filled 5f levels of americium too high and the empty ones too low, which can close a gap, and then makes its magnetic order unreliable. Such salts are usually insulators, so the real crystal may well have a gap."]}, "run_times": {"relaxation_and_ground_state": ["r²SCAN single point, 11 runs (spin-polarised): from 29 s (9 atoms, 192 k-points, light settings) to 86 s (9 atoms, 144 k-points, light settings) on 4 vCPUs (Intel Xeon), summing to 8.7 min.", "r²SCAN single point, 7 runs (spin-polarised): from 21 s (9 atoms, 882 k-points) to 84 s (36 atoms, 64 k-points, light settings) on 16 vCPUs (Intel Xeon), summing to 5.5 min.", "r²SCAN relaxation (9 atoms, 400 k-points, spin-polarised, 7 steps): 62 s on 16 vCPUs (Intel Xeon).", "r²SCAN single point with band energies, 3 runs (9 atoms, 882 k-points, spin-polarised): from 23 s (bands at 36 k-points) to 54 s (bands at 235 k-points) on 16 vCPUs (Intel Xeon), summing to 1.7 min.", "r²SCAN single point with density of states (9 atoms, 192 k-points, 1,536-point k-mesh for the density of states, spin-polarised): 13 s on 16 vCPUs (Intel Xeon).", "r²SCAN+SOC single point with density of states (9 atoms, 192 k-points, 1,536-point k-mesh for the density of states): 2.2 min on 16 vCPUs (Intel Xeon).", "Together these used 3.4 vCPU-hours."]}}